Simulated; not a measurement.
{"formula": "C14H17N3O2", "space_group": "C2", "property": "orbital make-up of the electronic states", "method": {"name": "r²SCAN+rVV10, with Löwdin's projections of the states", "program": "our DFT code", "known_error": "In our tests on 61 crystals, our DFT code and VASP agreed within 0.05 eV on a centre and 1 point on a share nine times in ten, but another choice of orbitals often changes a share by 10 to 60% of itself, and typically moves a centre by 0.1 eV, or by 0.3 for an early metal's d and 0.7 for a metal's p."}, "notes": ["Our DFT code projects the states on free atoms' orbitals, made orthogonal by Löwdin's method, and our own script averages over energy, so counts and shares are approximate.", "A shell's centre is the mean energy of the middle 80% of its filled states, over all its element's atoms, and its marks are the means around their 10% and 90% points. Its count includes its share of the bonds, so a formally empty shell has one too.", "What a shell has below the lowest energy that is counted, as in the 2s bands of N, O and F, is left out, so its count can be short.", "Energies are from the valence-band top, and states are counted down to −12 eV. A shell may have gaps between its marks, so its centre is a mean and needn't be a level. Weight in a distant band can pull a mark far out, and the centre too.", "The shares of the highest filled and the lowest empty state are means over any states that are degenerate with them. Those within 0.3 eV can differ, since a flatter band nearby can outweigh that state.", "The rest of the states lies in shells that aren't named, such as most elements' outer s, or in no orbital, as between the atoms.", "The remaining notes are on the crystal's structure and ground state.", "In a crystal of molecules, the gap in r²SCAN+rVV10 was typically 35 to 45% narrower than by G₀W₀ in our tests."], "structure": {"cell": {"a": 20.209, "b": 5.174, "c": 14.283, "beta": 119.57}, "sites": [["C", "4c", 0.0218, 0, 0.235], ["C", "4c", 0.0205, 0.365, 0.8845], ["C", "4c", 0.0358, 0.1858, 0.177], ["C", "4c", 0.0487, 0.9918, 0.7692], ["C", "4c", 0.091, 0.351, 0.8906], ["C", "4c", 0.107, 0.1632, 0.8346], ["C", "4c", 0.1626, 0.9904, 0.52], ["C", "4c", 0.1607, 0.2757, 0.6604], ["C", "4c", 0.175, 0.6816, 0.1949], ["C", "4c", 0.1862, 0.1486, 0.8484], ["C", "4c", 0.1984, 0.3517, 0.7797], ["C", "4c", 0.2015, 0.0528, 0.6396], ["C", "4c", 0.2145, 0.6179, 0.3157], ["C", "4c", 0.2171, 0.8948, 0.1759], ["H", "4c", 0.01, 0.5131, 0.9291], ["H", "4c", 0.0654, 0.8607, 0.284], ["H", "4c", 0.0898, 0.1886, 0.1779], ["H", "4c", 0.1019, 0.9554, 0.4884], ["H", "4c", 0.1011, 0.2251, 0.6308], ["H", "4c", 0.1355, 0.4846, 0.9421], ["H", "4c", 0.1158, 0.7388, 0.1631], ["H", "4c", 0.1604, 0.4441, 0.6135], ["H", "4c", 0.1676, 0.1519, 0.4744], ["H", "4c", 0.175, 0.5345, 0.7887], ["H", "4c", 0.1766, 0.5098, 0.1512], ["H", "4c", 0.1873, 0.8187, 0.5046], ["H", "4c", 0.1848, 0.4574, 0.3293], ["H", "4c", 0.1982, 0.8814, 0.6823], ["H", "4c", 0.1965, 0.9549, 0.8275], ["H", "4c", 0.2101, 0.7849, 0.3598], ["H", "4c", 0.2439, 0.0499, 0.9992], ["O", "4c", 0.1871, 0.097, 0.1316], ["O", "4c", 0.2422, 0.2017, 0.9574], ["N", "4c", 0.0227, 0.4914, 0.3992], ["N", "4c", 0.0163, 0.6504, 0.6542], ["N", "4c", 0.0645, 0.8131, 0.7076]], "relaxed_in": "r²SCAN+rVV10", "starting_structure": "a measured one from the Crystallography Open Database"}, "values": {"filled_shells": {"C 2p": {"electrons_per_atom": 2.9, "centre_eV": -4.8, "lower_mark_eV": -9.3, "upper_mark_eV": -1.5}, "H 1s": {"electrons_per_atom": 0.7, "centre_eV": -5.2, "lower_mark_eV": -9.9, "upper_mark_eV": -2.4}, "O 2p": {"electrons_per_atom": 4.6, "centre_eV": -3.77, "lower_mark_eV": -7.6, "upper_mark_eV": -0.5}, "N 2p": {"electrons_per_atom": 3.0, "centre_eV": -5.62, "lower_mark_eV": -8.7, "upper_mark_eV": -1.4}}, "shares_within_0.3_eV_of_the_valence_band_top_percent": {"C 2p": 49, "O 2p": 27, "N 2p": 20, "H 1s": 2, "the rest": 2}, "shares_within_0.3_eV_of_the_conduction_band_bottom_percent": {"N 2p": 77, "C 2p": 11, "H 1s": 2, "O 2p": 1, "the rest": 9}, "shares_of_the_highest_filled_state_percent": {"C 2p": 51, "N 2p": 26, "O 2p": 20, "H 1s": 2, "the rest": 2}, "shares_of_the_lowest_empty_state_percent": {"N 2p": 79, "C 2p": 7, "H 1s": 3, "O 2p": 1, "the rest": 11}}, "ground_state": {"method": "r²SCAN+rVV10", "program": "our DFT code", "energy_above_hull_meV_per_atom": 228, "magnetic_order": "none"}, "notes_on_the_results": {"notes": ["The remaining notes are on the crystal's structure and ground state.", "Its volume ends 8% smaller than in the measured structure from which it began. The calculation leaves out thermal and zero-point expansion."]}, "run_times": {"this_property": ["Our DFT code, r²SCAN+rVV10 single point with density of states (72 atoms, 5×5×5 k-mesh, 12×12×12 k-mesh for the density of states): 19 min on 16 vCPUs (Intel Xeon)."]}}